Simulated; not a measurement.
{"material": "amorphous Ge₄₃Te₃₈Se₁₉", "nominal_atomic_percent": {"Ge": 43.0, "Se": 19.0, "Te": 38.0}, "how_its_cells_were_made": "A learned potential (a NEP) cooled 6 melts of about 100 atoms (starting temperature 1200 K) at 0.7 to 2.1 K/ps, under 0.3 GPa, and another, PET-MAD, annealed them. VASP, in r²SCAN+rVV10 without spin, then relaxed each glass's atoms and volume at 0 K. The melts were cooled under a load, which was chosen to bring six trial glasses near their measured densities. So fast a quench leaves more disorder than a real glass has, and the composition may really crystallise or unmix.", "remarks": ["Some of these results are doubtful; see the notes after them."], "cell": "Number 5 of 5. One cell's values scatter about the glass's.", "atoms_in_the_cell": {"Ge": 43, "Se": 19, "Te": 38}, "structure": {"method": "A learned potential's quench, last relaxed in r²SCAN+rVV10 by our DFT code.", "cubic_cell_side_angstrom": 14.497, "positions_angstrom": {"Ge": [[13.16, 9.91, 2.04], [14.02, 2.7, 6.38], [11.63, 13.02, 1.62], [12.03, 12.92, 12.49], [9.07, 0.77, 10.9], [3.29, 3.52, 5.84], [5.19, 10.91, 13.6], [10.76, 13.49, 3.92], [1.77, 5.11, 12.63], [3.8, 2.93, 2.55], [0.03, 11.15, 0.42], [8.79, 0.32, 7.06], [4.7, 13.85, 1.33], [8.09, 8.66, 8.45], [8.1, 12.75, 0.77], [6.42, 11.71, 7.63], [11.27, 6.42, 3.05], [3.71, 4.26, 9.34], [3.1, 10.45, 6.45], [11.97, 1.12, 9.54], [0.58, 12.21, 11.01], [8.08, 8.88, 1.82], [14.44, 9.05, 8.11], [1.98, 8.5, 0.35], [1.47, 12.23, 7.02], [8.8, 10.17, 4.54], [11.84, 5.65, 7.51], [13.59, 10.65, 4.39], [5.68, 3.32, 6.48], [8.03, 3.47, 4.02], [6.02, 0.25, 13.09], [14.42, 8.65, 5.66], [10.43, 7.71, 10.9], [7.94, 6.27, 4.38], [11.56, 4.31, 10.88], [5.44, 6.39, 14.12], [11.46, 3.88, 3.4], [4.01, 8.56, 7.67], [12.7, 5.53, 12.74], [4.57, 6.8, 5.85], [11.59, 1.02, 5.12], [1.47, 4.85, 0.63], [3.84, 6.43, 12.27]], "Se": [[11.01, 2.24, 11.93], [9.48, 2.04, 8.74], [6.84, 0.51, 0.9], [0.1, 6.64, 11.84], [2.29, 4.3, 3.84], [13.92, 13.37, 1.03], [13.13, 4.13, 9.1], [3.06, 2.98, 0.33], [5.01, 6.07, 10.23], [2.58, 5.19, 7.41], [5.09, 2.45, 8.65], [11.0, 10.69, 1.41], [8.58, 10.8, 7.1], [12.99, 0.45, 6.99], [5.81, 4.14, 3.1], [2.3, 10.97, 0.92], [9.0, 9.53, 10.59], [7.06, 1.6, 5.49], [3.79, 14.03, 13.63]], "Te": [[0.71, 12.74, 4.55], [3.1, 12.03, 10.46], [13.88, 10.32, 12.43], [13.51, 2.14, 3.61], [6.96, 8.64, 13.84], [10.34, 14.42, 14.38], [5.51, 11.44, 1.85], [3.14, 8.91, 12.47], [6.84, 5.63, 7.03], [13.89, 11.61, 8.59], [9.03, 6.38, 1.57], [2.13, 3.09, 11.02], [13.24, 3.92, 0.16], [12.04, 8.22, 8.66], [9.41, 5.52, 9.97], [1.97, 7.97, 9.26], [3.52, 0.42, 3.36], [7.23, 4.37, 13.96], [2.29, 8.83, 4.54], [8.23, 13.07, 3.75], [13.42, 7.36, 1.71], [10.24, 7.54, 5.23], [10.75, 13.16, 10.08], [11.26, 7.66, 13.31], [1.92, 1.36, 6.13], [10.62, 3.41, 5.9], [3.87, 6.94, 1.6], [6.46, 2.65, 11.94], [7.26, 12.55, 12.38], [4.95, 11.98, 5.52], [9.63, 2.4, 2.17], [6.4, 8.56, 4.11], [11.44, 11.53, 5.54], [5.67, 9.78, 9.33], [13.85, 6.11, 5.61], [6.85, 13.98, 8.74], [14.17, 0.02, 11.67], [2.66, 14.05, 8.48]]}}, "density": {"method": "The volume that VASP's r²SCAN+rVV10 gave after the learned potential's quench.", "known_error": "It was about 4% under the measured density in 32 chalcogenide glasses and films.", "g_per_cm3": 5.16}, "thermal_conductivity": {"method": "Calculated by the harmonic theory of Allen and Feldman, in r²SCAN+rVV10 without spin, by our plane-wave PAW DFT code. That relaxed the cell's atoms again at its volume, to 0.003 eV/Å, and found its force constants by perturbation theory, at 300 eV and Γ. They were interpolated to 4×4×4 wavevectors. The long-ranged forces of the Born charges are left out in this cell, where the filled and empty levels at that k-point, which may be a defect's, lie within 0.5 eV, and the levels there are smeared by 0.05 eV. A mode's diffusivity sums its couplings to the others by the heat flux, and we gave that sum's delta function a Gaussian's standard deviation of 0.33 meV, which is four spacings of the lower half of the modes. The modes have Bose–Einstein statistics, and the structure is frozen at every temperature. Anharmonicity, the long free paths of sound waves, any electrons' heat and a film's interfaces are left out.", "known_error": "It usually reads low, and it failed its check on changes. For about 35 chalcogenide glasses and films at room temperature, it gave a median of about 0.75 of the measured value, and 0.6 to 1.15 for eight in ten. Most bulk selenides read about 0.7, as did Ge₂Sb₂Te₅, the best-measured film, while one laboratory's films and two Te-rich glasses mostly read high. It followed the changes among bulk Ge–Ga–Se glasses, but among like tellurides it did worse than assuming none. Other temperatures are unchecked, and many such glasses soften or crystallise below 600 K.", "at_300_k_w_per_m_k": 0.163, "along_x_y_and_z_at_300_k_w_per_m_k": [0.168, 0.156, 0.165], "by_temperature_w_per_m_k": {"100 K": 0.151, "150 K": 0.158, "200 K": 0.161, "250 K": 0.162, "300 K": 0.163, "400 K": 0.163, "500 K": 0.164, "600 K": 0.164}}, "notes_on_the_results": {"remarks": ["1 of the 6 melts showed Bragg peaks at first, and ended amorphous only when cooled again, faster.", "1 of the 6 melts ended with crystallites or stacked layers, and is left out."]}, "run_times": ["r²SCAN+rVV10 relaxation, perturbation theory and Allen–Feldman sums in our DFT code (100 atoms): 882 s on 16 vCPUs (AMD EPYC)."]}